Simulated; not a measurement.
{"formula": "SrTiO3", "space_group": "Pm-3m", "property": "point defect", "of": {"defect": "Nb on Ti's site"}, "method": {"name": "DD-RSH-CAM supercell at one k-point, with the atoms relaxed from where r²SCAN left them after a search in PBEsol, and corrected for its size, with r²SCAN's changes of energy in a larger supercell of 130 atoms", "program": "VASP 6.6.1, with our DFT code for the band gap and the permittivities, and pydefect 0.10.1 for the correction", "known_error": "Seventeen donors' levels were 0.19 eV from measured ones on average, but the six deeper than 0.1 eV were 0.4 off and the worst 1.7; those tests had no larger supercell and no relaxation in the hybrid."}, "notes": ["Where Nb has a partly filled d or f shell, its levels are less sure, since its starting structures and spins are r²SCAN's, and a hybrid too can misplace such a shell.", "Only the nearest neighbours are listed, so longer bonds may be left out.", "The remaining notes are on the crystal's structure and ground state.", "The gap in r²SCAN is typically 20 to 30% too narrow, by our tests."], "caution": "Some of these results are doubtful; see the notes after them.", "values": {"host_band_gap_eV": 4.26, "stable_charges": [1, 0], "transition_levels": [{"charges": "+1/0", "above_valence_band_eV": 4.07, "below_conduction_band_eV": 0.2}], "capture_of_a_carrier": {"charge_before": 0, "captures": "hole", "zero_phonon_line_eV": 4.07, "relaxation_energy_eV": 0.74, "mean_phonon_energy_meV": 99, "huang_rhys_factor": 7.5, "classical_barrier_to_nonradiative_capture_eV": 3.73, "emission_peak_if_radiative_eV": 3.32, "emission_width_at_300_K_eV": 0.65}}, "structure": {"cell": {"a": 3.907}, "sites": [["Sr", "1a", 0, 0, 0], ["Ti", "1b", 0.5, 0.5, 0.5], ["O", "3c", 0, 0.5, 0.5]], "relaxed_in": "r²SCAN", "starting_structure": "a measured one from the Crystallography Open Database"}, "ground_state": {"method": "r²SCAN", "program": "our DFT code", "energy_above_hull_meV_per_atom": 0, "magnetic_order": "none"}, "notes_on_the_results": {"notes": ["The perfect crystal gains by a distortion that a defect or a carrier set off in another calculation, so it is probably unstable at 0 K, and these numbers are for the undistorted form.", "Charges from +1 to −1 were calculated, in a supercell of 60 atoms whose images lie 9.6 Å apart. There, at one mean-value k-point, away from Γ, VASP relaxed seven defect structures with PBEsol, and then, with r²SCAN, the best at each charge that the defect held. A relaxation stops, often at its first step in the second functional, once it is predicted to gain under 4 meV more in the first or 8 meV in the second, and that gain is counted. One that runs out of steps may have up to 50 meV left. The size correction (after Kumagai and Oba) uses a static permittivity taken as over 200. In our DFT code's perturbation theory with r²SCAN a polar vibration is imaginary, at 87i cm⁻¹, so the crystal has no static permittivity of its own, and that vibration is taken as real and very soft.", "VASP then relaxed the perfect cell and two of the defect's structures in DD-RSH-CAM, on the same lattice. The perfect cell's atoms hardly moved. The valence-band top is the perfect cell's highest level, moved by r²SCAN's step from its k-point to the true top, and the gap of 4.3 eV is DD-RSH-CAM's by our DFT code. DD-RSH-CAM's share of exact exchange falls from 100% at short range to 18% at long range, which is the inverse of the crystal's electronic permittivity, and is half way between at 0.3 Å. Where a band edge is made of d levels whose shell isn't full, DD-RSH-CAM's gap can be far too wide: by 1 to 3 eV in the monoxides from MnO to NiO (Liu et al., 2020, J. Phys.: Condens. Matter 32, 015502). In our tests it is 0.7 eV too wide in TiO₂, whose shell is empty, and in LiCoO₂, whose cobalt has no moment, it is 6.5 eV where HSE06 gives 4.2.", "With r²SCAN, VASP also relaxed the states that are stable or nearly so in a larger supercell, of 130 atoms whose images lie 12.4 Å apart, and corrected them likewise. That changed their energies by +0.01 eV at +1. DD-RSH-CAM wasn't run in that cell, and its energies at those charges are given the same changes.", "As the Fermi level rises through the gap, the defect's charge goes from +1 to 0. (+1/0) lies 4.07 eV above the valence-band top and 0.20 eV below the conduction-band bottom. No negative state was found to be stable in the gap.", "Counting from the valence-band top, the study from r²SCAN's energies, in HSE06's gap of 3.3 eV, has (+1/0) shallow, under 0.01 eV from the conduction-band bottom by a hydrogen-like model.", "At a charge of +1, it has 6 O at 1.97 Å, where Ti had 6 O at 1.95 Å. At a charge of 0, with one unpaired electron and 56% of the atoms' spin on one Nb, it has 6 O at 1.97 to 2.03 Å, where Ti had 6 O at 1.95 Å.", "The defect's own relaxation in DD-RSH-CAM gained 0.01 eV at +1 and 0.07 eV at 0.", "At a charge of 0 the defect can capture a hole from the valence-band top, which frees 4.07 eV. The atoms then move, by 0.8 amu^½ Å in mass-weighted distance, and give 0.74 eV to phonons, so the emission peaks at 3.32 eV. Of that relaxation, 0.40 eV is the correction for the cell's size, mostly for the ions' polarisation beyond it. The motion and its forces are only those within the cell. By the forces that set off that motion, the phonons' mean energy is 99 meV, and so the Huang–Rhys factor is 7.5. That makes the band 0.64 eV wide at half its height in the cold, and 0.65 eV at 300 K. The two states' parabolas cross 3.7 eV up, which is the classical barrier to capture without light. Any error in DD-RSH-CAM's gap passes into these energies. Stiff modes rule the phonons' mean energy, so the Huang–Rhys factor is a lower bound. This hybrid's light wasn't checked against measurement."]}, "run_times": {"this_property": ["Our DFT code, r²SCAN DFPT permittivity and Born charges with their ground state (5 atoms, 256 k-points, 256-point k-mesh for the density and further k-points of its own for the field's response): 14 s on 4 vCPUs (Intel Xeon Platinum 8259CL).", "Our DFT code, RPA@r²SCAN dielectric matrix at one q-point with its ground state (5 atoms, 2×2×2 k-mesh, 535 empty bands, 150 eV screening cutoff): 4 s on 4 vCPUs (AMD EPYC).", "Our DFT code, DD-RSH-CAM single point (5 atoms, 128 k-points): 7 s on 16 vCPUs (AMD EPYC).", "Our DFT code, r²SCAN single point (5 atoms, 128 k-points): 6 s on 4 vCPUs (Intel Xeon Platinum 8259CL).", "Our DFT code, HSE06 single point (5 atoms, 128 k-points): 5 s on 16 vCPUs (AMD EPYC).", "Our DFT code, r²SCAN single point with band energies (5 atoms, 500 k-points, bands at 4 k-points): 4 s on 4 vCPUs (AMD EPYC).", "Our DFT code, r²SCAN DFPT Γ-point phonons, permittivity and Born charges with their ground state (5 atoms, 256 k-points, 256-point k-mesh for the density and further k-points of its own for the field's response): 16 s on 4 vCPUs (Intel Xeon 6975P-C).", "pydefect, finite-size charge corrections, 12 runs: 2 to 3 s each on 4 vCPUs (AMD EPYC), summing to 30 s.", "Its runs, timed or not, include those on the perfect crystal, and the semilocal search for the defect's structures."]}}